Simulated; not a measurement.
{"formula": "La4PdAg3", "space_group": "Pmm2", "property": "magnetic ground state among collinear orders", "method": {"name": "r²SCAN", "program": "dft", "known_error": "On metals with no moment on V to Ni or in an f shell in our tests, it told rightly whether a magnet has a net moment or is an antiferromagnet in 4 of 7, gave moments to 7 of 18 that have no magnetic order, and made weak magnets' moments several times too large. Its competing phases and elements may have used any of our builds. Put on one zero, their energies agreed within 0.13 meV per atom in nine of ten, but about one magnetic run in fifty ended in another state."}, "notes": ["The moments are spins alone, and a site's is that within a sphere whose radius is about 0.4 of its atom's shortest bond.", "A label such as La1 counts that element's sites, in the structure's order.", "The polarisation is averaged over about 0.1 eV."], "caution": "Some of these results are doubtful; see the notes after them.", "structure": {"cell": {"a": 4.075, "b": 4.879, "c": 11.274}, "sites": [["La", "1a", 0, 0, 0], ["La", "1b", 0, 0.5, 0.2946], ["La", "1c", 0.5, 0, 0.5247], ["La", "1d", 0.5, 0.5, 0.7911], ["Pd", "1a", 0, 0, 0.7323], ["Ag", "1b", 0, 0.5, 0.5791], ["Ag", "1c", 0.5, 0, 0.226], ["Ag", "1d", 0.5, 0.5, 0.0754]], "relaxed_in": "r²SCAN", "starting_structure": "a calculated one from the Alexandria database"}, "values": {"magnetic_order": "ferromagnetic", "kind_of_order_is_decided_in_this_method": false, "net_moment_μB_per_formula_unit": 0.62, "magnetisation_T": 0.032, "site_moments_μB": {"La1": 0.05, "La2": 0.06, "La3": 0.06}, "spin_polarisation_at_fermi_level_percent": 5, "list_of_orders": [{"order": "parallel spins", "energy_meV_per_magnetic_atom": 0}, {"order": "no moments", "energy_meV_per_magnetic_atom": 5.1}]}, "ground_state": {"method": "r²SCAN", "program": "dft", "energy_above_hull_meV_per_atom": 15}, "notes_on_the_results": {"notes": ["By their coarse meshes of k-points, the list's energies can be several meV off.", "The magnetic order is undecided, since the lowest states are too close to rank with confidence. One of them has no moments, and the values are for another. DFT often gives a metal weak moments that the real one lacks, so this one's may not be real.", "No state is clearly lower than this one, of those found from eight collinear starts. The list's distances and energies, per magnetic atom, are from rougher runs with fewer k-points, on the structure relaxed from parallel spins. With the two compared states relaxed and with the full k-points, the best other state lies 0.9 meV per magnetic atom higher. Most of the moment lies outside the spheres of the atoms that count as magnetic, so these energies aren't couplings between those atoms' spins. One rougher run, whose opposed spins are slight within the atomic spheres, ended 0.2 meV per magnetic atom below parallel spins, and isn't counted among the other states. The atoms that count as magnetic here are 3/4 of the La."]}}